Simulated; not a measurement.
{"formula": "GaAlSb2", "space_group": "I-42d", "property": "Pockels effect", "method": {"name": "r²SCAN perturbation theory for χ⁽²⁾, the Raman tensors and the Born charges, and r²SCAN+rVV10 finite displacements for the vibrations at Γ, in a clamped cell at 0 K and at low optical frequency", "program": "The DFT code, with our own scripts for combining those by Veithen, Gonze and Ghosez's formula", "known_error": "In our tests on three crystals whose gaps in r²SCAN are under 1.5 eV, CdSe's r was 0.9 times the measured one, GaAs's 1.4 times, and CuCl's had the wrong sign."}, "notes": ["r is in Voigt's notation, with x, y and z along a, b and c. Symmetry gives the entries that aren't listed, and all change sign in the inverted crystal.", "Each largest value is over all polarisations of the light and directions of the field. The field's sense, which isn't given, is the one that makes r positive, and its parts' signs follow that.", "A field E changes the refractive index n by −n³rE/2.", "The values leave out spin–orbit coupling.", "The remaining notes are on the crystal's structure and ground state.", "Without spin–orbit coupling, a narrow gap in r²SCAN+rVV10 of a compound of Sb, Te, Hg or Tl can be too wide as well as too narrow.", "With spin–orbit coupling a gap in r²SCAN+rVV10 is usually too narrow, so it needn't be nearer the real one than the gap without."], "structure": {"cell": {"a": 6.141, "c": 12.228}, "sites": [["Ga", "4a", 0, 0, 0], ["Al", "4b", 0, 0, 0.5], ["Sb", "8d", 0.2476, 0.25, 0.125]], "relaxed_in": "r²SCAN+rVV10", "starting_structure": "a calculated one from the Alexandria database"}, "values": {"largest_r_pm_per_V": 3.46, "largest_n3r_pm_per_V": 147, "largest_n3r_over_the_permittivity_along_the_field_pm_per_V": 10.9, "of_the_largest_r": {"light_polarised": "at θ = 55° from z and φ = 45° from x", "field": "at θ = 54° from z and φ = 45° from x", "electrons_part_pm_per_V": 4.27, "ions_part_pm_per_V": -0.82, "clamped_permittivity_along_the_field": 13.4, "vibrations_that_give_most": [{"frequency_cm-1": 315, "part_pm_per_V": -0.32, "kinetic_energy": "85% on Al and 15% on Sb"}, {"frequency_cm-1": 212, "part_pm_per_V": -0.2, "kinetic_energy": "63% on Ga and 36% on Sb"}, {"frequency_cm-1": 216, "part_pm_per_V": -0.15, "kinetic_energy": "57% on Ga and 43% on Sb"}]}, "r_pm_per_V": {"r63": -3.01, "r41": -2.99}, "electrons_parts_pm_per_V": {"r63": -3.68, "r41": -3.71}, "ions_parts_pm_per_V": {"r63": 0.67, "r41": 0.73}, "refractive_indices_for_light_polarised": {"across c": 3.497, "along c": 3.481}}, "ground_state": {"method": "r²SCAN+rVV10", "program": "dft", "energy_above_hull_meV_per_atom": 3, "magnetic_order": "none"}, "notes_on_the_results": {"notes": ["The electrons' response keeps r²SCAN's own gap, which is about 1.1 eV on its k-mesh, though a mesh can miss the band edges. The cell is clamped, as above its acoustic resonances, so the part that a piezoelectric strain adds is left out.", "The product n³r is largest for about the same light and field as r.", "The ratio of n³r to the clamped permittivity along the field is largest for about the same light and field as r."]}, "run_times": {"this_property": ["r²SCAN DFPT Raman tensors and χ⁽²⁾ with their ground state (8 atoms, 4×4×4 k-mesh, 9×9×9 k-mesh for the density and further k-points of its own for the field's response): 8.0 min on 16 vCPUs (AMD EPYC).", "r²SCAN+rVV10 finite-difference Γ-point phonons with their ground state (8 atoms, 5×5×5 k-mesh): 48 s on 16 vCPUs (AMD EPYC).", "r²SCAN DFPT permittivity and Born charges with their ground state (8 atoms, 5×5×5 k-mesh, 9×9×9 k-mesh for the density and further k-points of its own for the field's response): 66 s on 16 vCPUs (AMD EPYC).", "Together these used 2.6 vCPU-hours."]}}